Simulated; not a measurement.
{"material": "HfB₂ on GaSb(001)", "family": "semiconductors under one contact", "design": {"semiconductor": "GaSb", "face": "(001)", "contact": "HfB2"}, "name": "HfB₂ on GaSb(001)", "semiconductor": "GaSb", "semiconductor_face": "(001)", "contact": "HfB2", "contact_structure": "AlB₂ type", "contact_space_group": "P6/mmm", "spin": "none, so any magnetic order is left out", "terminating_element": null, "segregated_element": null, "method": "Periodic cells of alternating semiconductor and contact, each with two interfaces and its own orientation of the contact, which takes the strain. The learned potential PET-MAD chose each cell's endings and arrangement. Our DFT code then relaxed all but the semiconductor's middle in r²SCAN (PAW, 480 eV). A barrier joins r²SCAN's Fermi level to the bulk's HSE06 band edges through the electrostatic potential in that middle, with spin–orbit coupling in the valence edge. It and the interface energy are means of the cell's two interfaces. The interface energy is against the bulk semiconductor and the strained contact, whose strain energy is the learned potential's, at the chemical potentials given, which are in the middle of any range that is left free, and against the pure element for any added atoms. That with no reservoir has each cell at the potentials that favour it least, of those that the two crystals allow. A relaxation has settled once its forces are under 0.12 eV/Å and the next step promises under 0.03 eV, or once they are under 0.35 eV/Å and two steps have gained under 0.03 eV.", "check_against_measurements": {"summary": "The calculated electron barriers were compared with 84 published values, for cleanly laid metals and a few silicides on 16 semiconductors, and their difference between two semiconductors under one contact was 0.42 eV off (root mean square), or 0.38 eV without two partly finished cases. Diamond, SiC, GaN and ZnO were then set aside, as their barriers had been 0.6 to 1.2 eV off in separate checks of changing the contact, and on the other eleven it was 0.30 eV off, against 0.58 eV for predicting none, with barriers that were 0.16 eV too low on average, and nearly 0.4 eV on ZnS, ZnTe and CdTe. The difference between two contacts on one III–V crystal was worse than predicting none, and so was that between two nitrides or other such compounds on Si or Ge. On Ge, counting a later comparison, six of the seven contacts that were calculated under 0.35 eV measure 0.49 to 0.60. The ordered alloys, InAs, GaSb, AlSb, AlP, BP, BAs, BeTe, CdSe, the polar faces of CdS, compound contacts on any of these but Si and Ge, hole barriers, interface energies and the effect of changing the face are unchecked.", "properties": {"electron barrier": {"bar": "missed, with an error in a change of 0.42 eV, against a bar of 0.40 and 1.50 for predicting no change, once two partly finished cases are counted", "least_change_taken_as_resolved": "0.45 eV"}}, "failed": {"a barrier's change between two contacts on one III–V crystal": "an error in a change of 0.22 eV, against a bar of 0.40 and 0.17 for predicting no change", "a barrier's change between two nitrides or other such compounds on Si or Ge": "an error in a change of 0.36 eV, against a bar of 0.40 and 0.26 for predicting no change"}}, "notes": ["every interface is clean and at 0 K; the search lets the outer 3 to 4 Å of each crystal mix, which for a reactive metal can take up most or all of the contact, as that may be only 11 Å thick", "the search is short and can miss the lowest arrangement, and the barriers have no image lowering or band bending", "the k-mesh is shifted to leave out the zone's centre, so states at a band's very edge aren't sampled; a negative barrier means that the Fermi level lies in the band, and its size is rough", "VASP supplied the band edges' small steps from the k-mesh to the true extrema, and the spin–orbit shift"], "electron_barrier_eV": 0.5, "hole_barrier_eV": 0.04, "hse06_band_gap_eV": 0.54, "interface_energy_J_per_m2": 2.31, "interface_energy_with_no_reservoir_J_per_m2": 3.03, "values_are": "means over the cells", "cells_without_a_result": 0, "barrier_standard_error_eV": 0.1, "barrier_standard_error_is": "from the 0.14 eV by which such a contact's cells usually scatter", "chemical_potentials_against_the_elements_eV": {"Ga": -0.23, "Sb": -0.23, "Hf": -1.6, "B": -0.8}, "cells": [{"contact_face": "(10-10)", "contact_strains_percent": [3.7, -0.3], "area_angstrom2": 112.8, "formula": "B100Ga53Hf60Sb54", "electron_barrier_eV": 0.55, "hole_barrier_eV": -0.01, "interface_energy_J_per_m2": 2.19, "k_mesh": [4, 2, 1], "largest_force_eV_per_angstrom": 0.108, "relaxation_settled": true, "thickest_mixed_layer_angstrom": 0.0, "contact_atoms": 160, "contact_atoms_over_3.6_angstrom_from_the_semiconductors": 118, "structure_from_the_learned_potential": {"lattice_angstrom": [[4.336, 8.672, 0.0], [-8.672, 8.672, 0.0], [-0.426, 2.336, 42.5]], "species": ["Hf", "Hf", "Hf", "Hf", "Hf", "Hf", "Hf", "Hf", "Hf", "Hf", "B", "B", "B", "B", "B", "B", "B", "B", "B", "B", "B", "B", "B", "B", "B", "B", "B", "B", "B", "B", "Hf", "Hf", "Hf", "Hf", "Hf", "Hf", "Hf", "Hf", "Hf", "Hf", "Ga", "Sb", "Ga", "Sb", "Sb", "Sb", "Sb", "Sb", "Ga", "Ga", "Ga", "Ga", "Sb", "Sb", "Sb", "Sb", "Sb", "Sb", "Ga", "Ga", "Ga", "Ga", "Ga", "Ga", "Sb", "Sb", "Sb", "Sb", "Sb", "Sb", "Ga", "Ga", "Ga", "Ga", "Ga", "Ga", "Sb", "Sb", "Sb", "Sb", "Sb", "Sb", "Ga", "Ga", "Ga", "Ga", "Ga", "Ga", "Sb", "Sb", "Sb", "Sb", "Sb", "Sb", "Ga", "Ga", "Ga", "Ga", "Ga", "Ga", "Sb", "Sb", "Sb", "Sb", "Sb", "Sb", "Ga", "Ga", "Ga", "Ga", "Ga", "Ga", "Sb", "Sb", "Sb", "Sb", "Sb", "Sb", "Ga", "Ga", "Ga", "Ga", "Ga", "Ga", "Sb", "Sb", "Sb", "Sb", "Sb", "Sb", "Ga", "Ga", "Ga", "Ga", "Ga", "Ga", "Sb", "Sb", "Sb", "Sb", "Ga", "Sb", "Sb", "Ga", "Ga", "Ga", "Ga", "Hf", "Hf", "Hf", "Hf", "Hf", "Hf", "Hf", "Hf", "Hf", "Hf", "B", "B", "B", "B", "B", "B", "B", "B", "B", "B", "B", "B", "B", "B", "B", "B", "B", "B", "B", "B", "Hf", "Hf", "Hf", "Hf", "Hf", "Hf", "Hf", "Hf", "Hf", "Hf", "B", "B", "B", "B", "B", "B", "B", "B", "B", "B", "B", "B", "B", "B", "B", "B", "B", "B", "B", "B", "Hf", "Hf", "Hf", "Hf", "Hf", "Hf", "Hf", "Hf", "Hf", "Hf", "B", "B", "B", "B", "B", "B", "B", "B", "B", "B", "B", "B", "B", "B", "B", "B", "B", "B", "B", "B", "Hf", "Hf", "Hf", "Hf", "Hf", "Hf", "Hf", "Hf", "Hf", "Hf", "B", "B", "B", "B", "B", "B", "B", "B", "B", "B", "B", "B", "B", "B", "B", "B", "B", "B", "B", "B"], "cartesian_positions_angstrom": [[-6.502, 10.852, -17.517], [-3.463, 11.726, -17.503], [-5.629, 7.383, -17.494], [1.3, 5.651, -17.49], [-0.426, 12.592, -17.491], [-1.734, 4.782, -17.487], [-2.599, 8.251, -17.489], [-0.868, 1.306, -17.484], [0.434, 9.114, -17.482], [-4.333, 15.185, -17.481], [-5.417, 13.016, -16.61], [0.216, 3.468, -16.603], [-4.548, 9.557, -16.604], [-1.516, 10.421, -16.598], [-7.584, 8.683, -16.587], [1.522, 11.281, -16.581], [-2.375, 13.884, -16.577], [-0.652, 6.948, -16.562], [-3.678, 6.086, -16.565], [2.385, 7.811, -16.541], [0.001, 10.854, -15.769], [1.728, 3.91, -15.757], [-6.059, 9.122, -15.748], [-3.041, 10.002, -15.753], [-1.295, 3.032, -15.732], [-5.189, 5.652, -15.703], [-3.895, 13.446, -15.696], [0.86, 7.376, -15.681], [3.907, 8.249, -15.68], [-2.166, 6.517, -15.683], [-5.023, 11.303, -14.863], [0.708, 1.758, -14.845], [-2.795, 15.633, -14.832], [-0.212, 5.173, -14.825], [-1.932, 12.145, -14.831], [2.818, 6.012, -14.804], [-1.112, 8.722, -14.805], [1.93, 9.56, -14.8], [-4.127, 7.861, -14.8], [-3.243, 4.342, -14.795], [-3.93, 13.386, -13.26], [3.965, 8.247, -13.089], [-2.194, 6.562, -13.081], [-1.12, 3.1, -13.015], [-5.257, 5.7, -13.016], [0.786, 7.272, -13.042], [-3.203, 10.027, -12.973], [-0.005, 10.858, -12.908], [-6.675, 12.407, -12.852], [-6.146, 9.345, -12.874], [1.886, 10.893, -10.748], [-1.897, 10.782, -10.698], [-2.187, 13.281, -10.042], [2.182, 8.398, -10.046], [-6.592, 12.302, -10.026], [-6.417, 9.386, -10.028], [-2.301, 4.691, -9.96], [-2.031, 8.316, -9.923], [-4.353, 12.964, -8.527], [0.006, 0.052, -8.525], [-0.121, 4.248, -8.496], [-4.227, 8.765, -8.489], [-0.066, 13.085, -8.374], [0.086, 8.612, -8.362], [-0.019, 2.145, -6.884], [0.036, 6.413, -6.893], [0.0, 10.85, -6.897], [-4.372, 6.6, -6.892], [-4.316, 10.872, -6.881], [-4.335, 15.18, -6.982], [-2.168, 15.176, -5.366], [-6.504, 10.84, -5.366], [2.168, 6.504, -5.366], [2.168, 10.84, -5.366], [-2.168, 6.504, -5.366], [-2.168, 10.84, -5.366], [-6.504, 8.672, -3.833], [-6.504, 13.008, -3.833], [2.168, 8.672, -3.833], [-2.168, 4.336, -3.833], [-2.168, 8.672, -3.833], [-2.168, 13.008, -3.833], [0.0, 13.008, -2.3], [-4.336, 8.672, -2.3], [-4.336, 13.008, -2.3], [4.336, 8.672, -2.3], [0.0, 4.336, -2.3], [0.0, 8.672, -2.3], [-4.336, 6.504, -0.766], [-4.336, 10.84, -0.766], [-4.336, 15.176, -0.766], [0.0, 2.168, -0.766], [0.0, 6.504, -0.766], [0.0, 10.84, -0.766], [2.168, 10.84, 0.766], [-2.168, 6.504, 0.766], [-2.168, 10.84, 0.766], [-2.168, 15.176, 0.766], [-6.504, 10.84, 0.766], [2.168, 6.504, 0.766], [-2.168, 4.336, 2.3], [-2.168, 8.672, 2.3], [-2.168, 13.008, 2.3], [-6.504, 8.672, 2.3], [-6.504, 13.008, 2.3], [2.168, 8.672, 2.3], [4.336, 8.672, 3.833], [0.0, 4.336, 3.833], [0.0, 8.672, 3.833], [0.0, 13.008, 3.833], [-4.336, 8.672, 3.833], [-4.336, 13.008, 3.833], [0.0, 2.168, 5.366], [0.0, 6.504, 5.366], [0.0, 10.84, 5.366], [-4.336, 6.504, 5.366], [-4.336, 10.84, 5.366], [-4.336, 15.176, 5.366], [-2.172, 15.176, 6.955], [-6.525, 10.842, 6.881], [2.16, 6.502, 6.954], [2.19, 10.813, 6.875], [-2.158, 6.526, 6.914], [-2.164, 10.876, 6.875], [-2.12, 4.306, 8.401], [-2.188, 8.734, 8.416], [-6.461, 8.722, 8.458], [2.05, 8.717, 8.496], [-6.447, 12.949, 8.5], [-2.172, 12.964, 8.525], [-4.325, 11.838, 9.75], [-0.122, 9.734, 9.779], [0.083, 12.25, 9.785], [-0.039, 0.093, 9.866], [-4.287, 9.268, 9.962], [0.021, 4.212, 10.0], [-4.162, 15.026, 11.027], [0.118, 2.006, 11.746], [-3.501, 4.788, 12.146], [-0.126, 5.716, 12.262], [-4.298, 8.262, 12.29], [-1.048, 9.319, 12.304], [-5.026, 11.829, 12.448], [1.855, 10.088, 12.662], [-1.895, 12.755, 12.724], [2.59, 6.746, 12.726], [-6.932, 7.634, 12.756], [-2.152, 7.094, 14.139], [-1.3, 3.656, 14.169], [-3.883, 14.053, 14.162], [-6.118, 9.765, 14.21], [-3.006, 10.573, 14.213], [3.914, 8.875, 14.216], [1.7, 4.466, 14.248], [-5.116, 6.216, 14.244], [0.815, 7.999, 14.255], [0.021, 11.446, 14.271], [2.823, 6.66, 15.075], [-7.144, 7.527, 15.08], [-4.107, 8.431, 15.087], [1.97, 10.15, 15.104], [-1.924, 12.75, 15.108], [-4.981, 11.891, 15.149], [0.651, 2.36, 15.154], [-1.084, 9.284, 15.172], [-3.217, 4.945, 15.175], [-0.219, 5.819, 15.18], [-4.327, 15.777, 15.962], [-5.623, 7.986, 15.965], [-2.595, 8.839, 15.98], [-3.456, 12.316, 15.977], [1.304, 6.235, 15.989], [-0.857, 1.916, 15.994], [-1.721, 5.378, 16.005], [0.442, 9.711, 16.011], [-0.41, 13.181, 16.015], [-6.502, 11.452, 16.015], [-2.372, 14.486, 16.885], [-4.545, 10.149, 16.888], [2.396, 8.413, 16.889], [-5.41, 13.621, 16.889], [-7.581, 9.277, 16.892], [-3.668, 6.692, 16.898], [-0.65, 7.548, 16.906], [-2.8, 3.212, 16.908], [-1.51, 11.018, 16.907], [0.22, 4.083, 16.912], [-4.325, 15.782, 17.803], [-3.458, 12.319, 17.813], [-2.597, 8.846, 17.82], [0.448, 9.714, 17.827], [1.316, 6.248, 17.82], [-6.492, 11.449, 17.827], [-5.625, 7.981, 17.806], [-0.42, 13.185, 17.828], [-1.724, 5.38, 17.833], [-0.859, 1.907, 17.823], [2.83, 6.68, 18.706], [-4.975, 11.884, 18.708], [-4.111, 8.416, 18.707], [-1.074, 9.282, 18.713], [-0.206, 5.814, 18.716], [0.66, 2.34, 18.714], [-7.143, 7.545, 18.699], [-1.94, 12.753, 18.712], [-3.241, 4.948, 18.717], [1.963, 10.146, 18.716], [1.747, 4.516, 19.606], [-6.06, 9.715, 19.601], [-5.194, 6.253, 19.603], [-2.159, 7.12, 19.606], [-1.29, 3.646, 19.609], [3.914, 8.847, 19.601], [-3.891, 14.056, 19.598], [-3.025, 10.585, 19.603], [0.011, 11.451, 19.61], [0.88, 7.985, 19.607], [2.832, 6.682, 20.503], [-4.974, 11.883, 20.503], [-4.11, 8.416, 20.505], [-1.073, 9.282, 20.509], [-0.204, 5.815, 20.507], [0.661, 2.341, 20.506], [-7.143, 7.548, 20.501], [-1.94, 12.752, 20.505], [-3.242, 4.947, 20.509], [1.963, 10.148, 20.511], [1.311, 6.249, 21.401], [-6.494, 11.448, 21.4], [-5.626, 7.982, 21.402], [-2.591, 8.85, 21.406], [-1.725, 5.38, 21.403], [-0.858, 1.908, 21.407], [-4.324, 15.788, 21.399], [-3.457, 12.318, 21.399], [-0.422, 13.185, 21.404], [0.445, 9.716, 21.409], [0.226, 4.079, 22.298], [-7.578, 9.283, 22.3], [-2.373, 14.491, 22.297], [-3.675, 6.686, 22.302], [-2.808, 3.212, 22.305], [2.396, 8.421, 22.303], [-5.408, 13.623, 22.294], [-4.541, 10.15, 22.299], [-1.506, 11.018, 22.302], [-0.641, 7.554, 22.302], [1.311, 6.25, 23.192], [-6.493, 11.448, 23.193], [-5.625, 7.984, 23.2], [-2.59, 8.85, 23.205], [-1.725, 5.379, 23.195], [-0.858, 1.908, 23.205], [-4.323, 15.79, 23.195], [-3.456, 12.318, 23.19], [-0.422, 13.185, 23.198], [0.445, 9.716, 23.208], [-0.212, 5.812, 24.08], [0.657, 2.34, 24.089], [-7.139, 7.552, 24.092], [-4.109, 8.417, 24.096], [-3.238, 4.946, 24.088], [1.962, 10.148, 24.109], [2.828, 6.684, 24.078], [-4.972, 11.884, 24.076], [-1.942, 12.751, 24.081], [-1.073, 9.284, 24.1]]}, "structure_relaxed_in_r2scan": {"lattice_angstrom": [[4.336, 8.672, 0.0], [-8.672, 8.672, 0.0], [-0.419, 2.34, 42.516]], "species": ["Hf", "Hf", "Hf", "Hf", "Hf", "Hf", "Hf", "Hf", "Hf", "Hf", "B", "B", "B", "B", "B", "B", "B", "B", "B", "B", "B", "B", "B", "B", "B", "B", "B", "B", "B", "B", "Hf", "Hf", "Hf", "Hf", "Hf", "Hf", "Hf", "Hf", "Hf", "Hf", "Ga", "Sb", "Ga", "Sb", "Sb", "Sb", "Sb", "Sb", "Ga", "Ga", "Ga", "Ga", "Sb", "Sb", "Sb", "Sb", "Sb", "Sb", "Ga", "Ga", "Ga", "Ga", "Ga", "Ga", "Sb", "Sb", "Sb", "Sb", "Sb", "Sb", "Ga", "Ga", "Ga", "Ga", "Ga", "Ga", "Sb", "Sb", "Sb", "Sb", "Sb", "Sb", "Ga", "Ga", "Ga", "Ga", "Ga", "Ga", "Sb", "Sb", "Sb", "Sb", "Sb", "Sb", "Ga", "Ga", "Ga", "Ga", "Ga", "Ga", "Sb", "Sb", "Sb", "Sb", "Sb", "Sb", "Ga", "Ga", "Ga", "Ga", "Ga", "Ga", "Sb", "Sb", "Sb", "Sb", "Sb", "Sb", "Ga", "Ga", "Ga", "Ga", "Ga", "Ga", "Sb", "Sb", "Sb", "Sb", "Sb", "Sb", "Ga", "Ga", "Ga", "Ga", "Ga", "Ga", "Sb", "Sb", "Sb", "Sb", "Ga", "Sb", "Sb", "Ga", "Ga", "Ga", "Ga", "Hf", "Hf", "Hf", "Hf", "Hf", "Hf", "Hf", "Hf", "Hf", "Hf", "B", "B", "B", "B", "B", "B", "B", "B", "B", "B", "B", "B", "B", "B", "B", "B", "B", "B", "B", "B", "Hf", "Hf", "Hf", "Hf", "Hf", "Hf", "Hf", "Hf", "Hf", "Hf", "B", "B", "B", "B", "B", "B", "B", "B", "B", "B", "B", "B", "B", "B", "B", "B", "B", "B", "B", "B", "Hf", "Hf", "Hf", "Hf", "Hf", "Hf", "Hf", "Hf", "Hf", "Hf", "B", "B", "B", "B", "B", "B", "B", "B", "B", "B", "B", "B", "B", "B", "B", "B", "B", "B", "B", "B", "Hf", "Hf", "Hf", "Hf", "Hf", "Hf", "Hf", "Hf", "Hf", "Hf", "B", "B", "B", "B", "B", "B", "B", "B", "B", "B", "B", "B", "B", "B", "B", "B", "B", "B", "B", "B"], "cartesian_positions_angstrom": [[-6.502, 10.853, -17.508], [-3.463, 11.719, -17.497], [-5.628, 7.376, -17.479], [1.302, 5.642, -17.476], [-0.426, 12.584, -17.481], [-1.735, 4.774, -17.477], [-2.6, 8.254, -17.481], [-0.868, 1.308, -17.471], [0.431, 9.125, -17.474], [-4.333, 15.185, -17.469], [-5.417, 13.015, -16.586], [0.218, 3.471, -16.586], [-4.549, 9.552, -16.597], [-1.515, 10.423, -16.598], [-7.579, 8.683, -16.574], [1.515, 11.283, -16.577], [-2.377, 13.881, -16.554], [-0.653, 6.954, -16.54], [-3.675, 6.085, -16.539], [2.383, 7.818, -16.529], [-0.006, 10.856, -15.76], [1.734, 3.906, -15.724], [-6.058, 9.117, -15.728], [-3.042, 9.996, -15.754], [-1.294, 3.037, -15.723], [-5.186, 5.644, -15.676], [-3.9, 13.442, -15.67], [0.857, 7.383, -15.661], [3.911, 8.249, -15.665], [-2.162, 6.518, -15.66], [-5.003, 11.288, -14.859], [0.694, 1.749, -14.836], [-2.798, 15.631, -14.807], [-0.211, 5.163, -14.814], [-1.932, 12.134, -14.805], [2.812, 6.024, -14.786], [-1.111, 8.748, -14.782], [1.926, 9.575, -14.767], [-4.116, 7.858, -14.788], [-3.238, 4.327, -14.765], [-3.905, 13.396, -13.251], [3.952, 8.233, -13.056], [-2.19, 6.532, -13.155], [-1.076, 3.114, -12.958], [-5.251, 5.73, -12.931], [0.756, 7.244, -12.986], [-3.23, 10.011, -12.934], [0.005, 10.866, -12.864], [-6.684, 12.434, -12.898], [-6.141, 9.35, -12.902], [1.908, 10.893, -10.693], [-1.908, 10.788, -10.655], [-2.219, 13.297, -10.055], [2.194, 8.392, -10.029], [-6.598, 12.305, -10.071], [-6.416, 9.388, -10.078], [-2.312, 4.709, -9.958], [-2.017, 8.301, -9.942], [-4.381, 12.96, -8.521], [0.028, 0.053, -8.519], [-0.11, 4.24, -8.503], [-4.232, 8.774, -8.504], [-0.099, 13.08, -8.378], [0.08, 8.607, -8.349], [-0.015, 2.145, -6.883], [0.034, 6.407, -6.89], [-0.0, 10.849, -6.901], [-4.369, 6.601, -6.898], [-4.32, 10.868, -6.881], [-4.336, 15.178, -6.979], [-2.168, 15.176, -5.366], [-6.504, 10.84, -5.366], [2.168, 6.504, -5.366], [2.168, 10.84, -5.366], [-2.168, 6.504, -5.366], [-2.168, 10.84, -5.366], [-6.504, 8.672, -3.833], [-6.504, 13.008, -3.833], [2.168, 8.672, -3.833], [-2.168, 4.336, -3.833], [-2.168, 8.672, -3.833], [-2.168, 13.008, -3.833], [0.0, 13.008, -2.3], [-4.336, 8.672, -2.3], [-4.336, 13.008, -2.3], [4.336, 8.672, -2.3], [0.0, 4.336, -2.3], [0.0, 8.672, -2.3], [-4.336, 6.504, -0.766], [-4.336, 10.84, -0.766], [-4.336, 15.176, -0.766], [0.0, 2.168, -0.766], [0.0, 6.504, -0.766], [0.0, 10.84, -0.766], [2.168, 10.84, 0.766], [-2.168, 6.504, 0.766], [-2.168, 10.84, 0.766], [-2.168, 15.176, 0.766], [-6.504, 10.84, 0.766], [2.168, 6.504, 0.766], [-2.168, 4.336, 2.3], [-2.168, 8.672, 2.3], [-2.168, 13.008, 2.3], [-6.504, 8.672, 2.3], [-6.504, 13.008, 2.3], [2.168, 8.672, 2.3], [4.336, 8.672, 3.833], [0.0, 4.336, 3.833], [0.0, 8.672, 3.833], [0.0, 13.008, 3.833], [-4.336, 8.672, 3.833], [-4.336, 13.008, 3.833], [0.0, 2.168, 5.366], [0.0, 6.504, 5.366], [0.0, 10.84, 5.366], [-4.336, 6.504, 5.366], [-4.336, 10.84, 5.366], [-4.336, 15.176, 5.366], [-2.175, 15.143, 6.946], [-6.524, 10.821, 6.858], [2.154, 6.488, 6.933], [2.185, 10.8, 6.854], [-2.158, 6.521, 6.896], [-2.173, 10.845, 6.869], [-2.13, 4.293, 8.357], [-2.216, 8.704, 8.416], [-6.47, 8.69, 8.422], [2.007, 8.691, 8.462], [-6.472, 12.931, 8.463], [-2.191, 12.938, 8.541], [-4.379, 11.852, 9.752], [-0.15, 9.702, 9.773], [0.087, 12.227, 9.764], [-0.07, 0.067, 9.772], [-4.323, 9.263, 9.961], [-0.001, 4.186, 9.965], [-4.16, 15.057, 11.016], [0.031, 1.922, 11.652], [-3.522, 4.721, 12.143], [-0.072, 5.673, 12.261], [-4.292, 8.303, 12.309], [-1.088, 9.32, 12.31], [-5.049, 11.875, 12.424], [1.864, 10.082, 12.676], [-1.9, 12.832, 12.751], [2.603, 6.738, 12.701], [-6.908, 7.603, 12.723], [-2.128, 7.093, 14.138], [-1.276, 3.712, 14.201], [-3.884, 14.047, 14.179], [-6.09, 9.79, 14.197], [-3.014, 10.583, 14.201], [3.933, 8.886, 14.196], [1.726, 4.48, 14.276], [-5.095, 6.224, 14.252], [0.815, 8.006, 14.241], [0.018, 11.446, 14.272], [2.834, 6.683, 15.063], [-7.134, 7.557, 15.066], [-4.096, 8.435, 15.084], [1.976, 10.171, 15.089], [-1.916, 12.747, 15.107], [-4.967, 11.895, 15.162], [0.667, 2.38, 15.129], [-1.071, 9.295, 15.172], [-3.208, 4.95, 15.17], [-0.202, 5.838, 15.18], [-4.317, 15.797, 15.953], [-5.617, 7.998, 15.954], [-2.583, 8.846, 15.978], [-3.444, 12.318, 15.986], [1.314, 6.258, 15.996], [-0.846, 1.93, 15.984], [-1.708, 5.4, 16.018], [0.451, 9.72, 16.005], [-0.398, 13.185, 16.012], [-6.488, 11.456, 16.025], [-2.363, 14.492, 16.883], [-4.535, 10.157, 16.889], [2.407, 8.425, 16.883], [-5.401, 13.62, 16.89], [-7.569, 9.305, 16.893], [-3.654, 6.691, 16.903], [-0.64, 7.552, 16.914], [-2.787, 3.23, 16.909], [-1.5, 11.012, 16.911], [0.234, 4.091, 16.918], [-4.316, 15.795, 17.798], [-3.445, 12.325, 17.819], [-2.591, 8.853, 17.823], [0.462, 9.724, 17.827], [1.33, 6.26, 17.824], [-6.485, 11.456, 17.834], [-5.62, 7.992, 17.803], [-0.414, 13.193, 17.83], [-1.714, 5.394, 17.844], [-0.852, 1.915, 17.822], [2.839, 6.69, 18.708], [-4.966, 11.888, 18.713], [-4.103, 8.42, 18.709], [-1.066, 9.287, 18.717], [-0.196, 5.824, 18.723], [0.667, 2.35, 18.72], [-7.136, 7.556, 18.7], [-1.932, 12.756, 18.715], [-3.232, 4.958, 18.726], [1.971, 10.157, 18.721], [1.756, 4.521, 19.61], [-6.053, 9.722, 19.608], [-5.187, 6.255, 19.605], [-2.153, 7.124, 19.615], [-1.284, 3.65, 19.615], [3.921, 8.855, 19.604], [-3.882, 14.06, 19.601], [-3.015, 10.587, 19.609], [0.019, 11.456, 19.612], [0.892, 7.99, 19.612], [2.84, 6.689, 20.516], [-4.967, 11.889, 20.518], [-4.104, 8.419, 20.519], [-1.066, 9.29, 20.524], [-0.196, 5.822, 20.524], [0.666, 2.348, 20.522], [-7.138, 7.554, 20.512], [-1.934, 12.758, 20.518], [-3.235, 4.953, 20.524], [1.97, 10.156, 20.525], [1.32, 6.255, 21.414], [-6.489, 11.454, 21.413], [-5.621, 7.986, 21.415], [-2.584, 8.855, 21.419], [-1.717, 5.386, 21.418], [-0.852, 1.914, 21.421], [-4.316, 15.794, 21.411], [-3.452, 12.322, 21.41], [-0.416, 13.192, 21.414], [0.452, 9.723, 21.422], [0.232, 4.081, 22.327], [-7.572, 9.284, 22.329], [-2.369, 14.492, 22.322], [-3.668, 6.688, 22.328], [-2.801, 3.219, 22.334], [2.403, 8.421, 22.333], [-5.401, 13.626, 22.32], [-4.535, 10.151, 22.325], [-1.501, 11.024, 22.326], [-0.634, 7.557, 22.332], [1.318, 6.254, 23.214], [-6.488, 11.453, 23.214], [-5.619, 7.986, 23.226], [-2.584, 8.855, 23.231], [-1.72, 5.386, 23.217], [-0.852, 1.914, 23.228], [-4.316, 15.794, 23.219], [-3.45, 12.321, 23.207], [-0.416, 13.19, 23.215], [0.45, 9.723, 23.235], [-0.203, 5.815, 24.104], [0.663, 2.345, 24.116], [-7.136, 7.552, 24.12], [-4.1, 8.418, 24.123], [-3.232, 4.952, 24.107], [1.966, 10.154, 24.134], [2.839, 6.69, 24.108], [-4.97, 11.886, 24.097], [-1.937, 12.757, 24.098], [-1.067, 9.292, 24.128]]}}, {"contact_face": "(10-11)", "contact_strains_percent": [3.7, -1.8], "area_angstrom2": 112.8, "formula": "B93Ga54Hf48Sb48", "electron_barrier_eV": 0.45, "hole_barrier_eV": 0.09, "interface_energy_J_per_m2": 2.44, "k_mesh": [4, 2, 1], "largest_force_eV_per_angstrom": 0.231, "relaxation_settled": true, "thickest_mixed_layer_angstrom": 0.0, "contact_atoms": 141, "contact_atoms_over_3.6_angstrom_from_the_semiconductors": 88, "structure_from_the_learned_potential": {"lattice_angstrom": [[8.672, 0.0, 0.0], [0.0, 13.008, 0.0], [1.338, 6.237, 38.541]], "species": ["B", "B", "B", "B", "B", "B", "B", "B", "Hf", "Hf", "Hf", "Hf", "Hf", "Hf", "Hf", "Hf", "B", "B", "B", "B", "B", "B", "B", "B", "B", "B", "B", "B", "B", "B", "B", "B", "Hf", "Hf", "Hf", "Hf", "Hf", "Hf", "Hf", "Hf", "B", "B", "B", "B", "B", "Ga", "Ga", "Ga", "Ga", "Ga", "Ga", "Sb", "Sb", "Sb", "Sb", "Sb", "Sb", "Ga", "Ga", "Ga", "Ga", "Ga", "Ga", "Sb", "Sb", "Sb", "Sb", "Sb", "Sb", "Ga", "Ga", "Ga", "Ga", "Ga", "Ga", "Sb", "Sb", "Sb", "Sb", "Sb", "Sb", "Ga", "Ga", "Ga", "Ga", "Ga", "Ga", "Sb", "Sb", "Sb", "Sb", "Sb", "Sb", "Ga", "Ga", "Ga", "Ga", "Ga", "Ga", "Sb", "Sb", "Sb", "Sb", "Sb", "Sb", "Ga", "Ga", "Ga", "Ga", "Ga", "Ga", "Sb", "Sb", "Sb", "Sb", "Sb", "Sb", "Ga", "Ga", "Ga", "Ga", "Ga", "Ga", "Sb", "Sb", "Sb", "Sb", "Sb", "Sb", "Ga", "Ga", "Ga", "Ga", "Ga", "Ga", "Sb", "Sb", "Sb", "Sb", "Sb", "Sb", "Ga", "Ga", "Ga", "Ga", "Ga", "Ga", "B", "B", "B", "B", "B", "B", "B", "B", "Hf", "Hf", "Hf", "Hf", "Hf", "Hf", "Hf", "Hf", "B", "B", "B", "B", "B", "B", "B", "B", "B", "B", "B", "B", "B", "B", "B", "B", "Hf", "Hf", "Hf", "Hf", "Hf", "Hf", "Hf", "Hf", "B", "B", "B", "B", "B", "B", "B", "B", "B", "B", "B", "B", "B", "B", "B", "B", "Hf", "Hf", "Hf", "Hf", "Hf", "Hf", "Hf", "Hf", "B", "B", "B", "B", "B", "B", "B", "B", "B", "B", "B", "B", "B", "B", "B", "B", "Hf", "Hf", "Hf", "Hf", "Hf", "Hf", "Hf", "Hf", "B", "B", "B", "B", "B", "B", "B", "B"], "cartesian_positions_angstrom": [[6.773, 4.334, -15.347], [6.765, 7.589, -15.341], [2.425, 9.212, -15.339], [2.425, 12.464, -15.34], [6.765, 1.078, -15.343], [2.426, 2.707, -15.328], [2.426, 5.961, -15.328], [6.749, 10.838, -15.298], [4.309, 4.333, -15.043], [8.638, 9.221, -15.024], [8.638, 12.454, -15.025], [4.308, 1.095, -15.022], [4.308, 7.571, -15.022], [-0.018, 5.964, -14.96], [-0.018, 2.703, -14.96], [4.303, 10.838, -14.953], [6.228, 2.707, -14.642], [6.227, 5.959, -14.64], [1.855, 7.575, -14.621], [1.854, 1.092, -14.622], [6.182, 9.222, -14.607], [6.183, 12.454, -14.607], [1.864, 4.333, -14.607], [1.878, 10.837, -14.598], [0.753, 4.333, -13.273], [5.083, 2.74, -13.273], [5.085, 5.927, -13.268], [5.049, 9.115, -13.207], [5.05, 12.563, -13.207], [0.735, 7.694, -13.188], [0.735, 0.974, -13.19], [0.751, 10.839, -13.051], [2.573, 9.151, -12.862], [2.572, 12.528, -12.865], [6.937, 7.651, -12.856], [6.937, 1.02, -12.855], [6.866, 4.334, -12.83], [2.679, 2.726, -12.818], [2.68, 5.944, -12.819], [7.017, 10.84, -12.741], [0.151, 9.232, -12.657], [4.471, 4.333, -12.662], [0.151, 12.445, -12.658], [4.48, 7.56, -12.648], [4.479, 1.108, -12.646], [4.51, 10.84, -11.926], [0.144, 5.975, -11.899], [0.146, 2.692, -11.894], [5.109, 2.327, -11.029], [5.09, 6.366, -11.009], [2.155, 10.841, -10.682], [2.041, 4.347, -10.242], [6.626, 12.795, -10.165], [6.622, 8.898, -10.166], [2.187, 8.369, -9.92], [2.191, 0.308, -9.923], [6.311, 4.344, -9.804], [4.426, 8.715, -8.524], [4.429, 12.965, -8.526], [8.641, 8.68, -8.462], [8.644, 0.0, -8.464], [-0.001, 4.337, -8.444], [4.051, 4.336, -8.332], [4.333, 2.112, -6.898], [4.333, 6.561, -6.895], [4.356, 10.841, -6.918], [-0.015, 2.162, -6.912], [-0.016, 6.515, -6.913], [0.014, 10.845, -6.902], [6.504, 10.84, -5.366], [6.504, 2.168, -5.366], [6.504, 6.504, -5.366], [2.168, 10.84, -5.366], [2.168, 2.168, -5.366], [2.168, 6.504, -5.366], [6.504, 13.008, -3.833], [6.504, 4.336, -3.833], [6.504, 8.672, -3.833], [2.168, 13.008, -3.833], [2.168, 4.336, -3.833], [2.168, 8.672, -3.833], [0.0, 8.672, -2.3], [0.0, 0.0, -2.3], [0.0, 4.336, -2.3], [4.336, 8.672, -2.3], [4.336, 0.0, -2.3], [4.336, 4.336, -2.3], [0.0, 10.84, -0.766], [0.0, 2.168, -0.766], [0.0, 6.504, -0.766], [4.336, 10.84, -0.766], [4.336, 2.168, -0.766], [4.336, 6.504, -0.766], [2.168, 6.504, 0.766], [2.168, 10.84, 0.766], [2.168, 2.168, 0.766], [6.504, 6.504, 0.766], [6.504, 10.84, 0.766], [6.504, 2.168, 0.766], [2.168, 8.672, 2.3], [2.168, 13.008, 2.3], [2.168, 4.336, 2.3], [6.504, 8.672, 2.3], [6.504, 13.008, 2.3], [6.504, 4.336, 2.3], [4.336, 4.336, 3.833], [4.336, 8.672, 3.833], [4.336, 0.0, 3.833], [0.0, 4.336, 3.833], [0.0, 8.672, 3.833], [0.0, 0.0, 3.833], [4.336, 6.504, 5.366], [4.336, 10.84, 5.366], [4.336, 2.168, 5.366], [0.0, 6.504, 5.366], [0.0, 10.84, 5.366], [0.0, 2.168, 5.366], [6.493, 2.144, 6.894], [6.501, 6.537, 6.89], [6.518, 10.806, 6.921], [2.182, 2.202, 6.921], [2.165, 6.467, 6.889], [2.156, 10.861, 6.895], [2.174, 8.657, 8.366], [6.508, 4.346, 8.368], [2.21, 0.019, 8.456], [6.546, 12.988, 8.458], [6.472, 8.651, 8.497], [2.133, 4.355, 8.5], [0.06, 8.562, 9.929], [4.394, 4.435, 9.932], [4.384, 12.837, 10.007], [0.05, 0.162, 10.008], [4.232, 8.703, 10.009], [8.565, 4.297, 10.013], [8.592, 10.858, 11.279], [4.252, 2.139, 11.284], [4.471, 6.591, 11.578], [0.132, 6.413, 11.578], [4.197, 10.764, 11.703], [8.532, 2.235, 11.707], [6.55, 10.132, 12.762], [2.213, 2.877, 12.765], [2.339, 5.468, 12.804], [6.677, 7.541, 12.806], [1.634, 10.547, 13.18], [5.964, 2.465, 13.182], [6.105, 4.039, 14.716], [1.77, 8.97, 14.715], [6.111, 0.836, 14.733], [1.776, 12.173, 14.732], [6.134, 10.58, 14.802], [1.798, 2.429, 14.804], [1.76, 5.718, 14.824], [6.096, 7.289, 14.824], [3.642, 7.301, 15.007], [7.98, 5.709, 15.01], [8.001, 2.429, 15.022], [3.665, 10.58, 15.021], [7.986, 12.194, 15.028], [3.65, 0.818, 15.029], [3.633, 4.062, 15.054], [7.969, 8.948, 15.053], [5.515, 12.22, 15.272], [1.18, 0.79, 15.276], [1.167, 7.344, 15.292], [5.503, 5.665, 15.294], [1.156, 4.076, 15.361], [5.492, 8.931, 15.359], [1.16, 10.574, 15.431], [5.496, 2.433, 15.433], [0.084, 0.8, 16.793], [4.42, 12.21, 16.791], [4.418, 5.678, 16.798], [0.082, 7.332, 16.798], [4.41, 8.938, 16.804], [0.074, 4.071, 16.806], [0.065, 10.574, 16.826], [4.4, 2.436, 16.828], [6.302, 4.054, 17.158], [1.966, 8.955, 17.158], [1.968, 12.188, 17.167], [6.304, 0.821, 17.166], [6.298, 10.574, 17.172], [1.962, 2.434, 17.176], [1.965, 5.701, 17.18], [6.302, 7.306, 17.178], [8.178, 5.693, 17.493], [3.841, 7.314, 17.492], [8.177, 12.198, 17.5], [3.84, 0.811, 17.501], [3.848, 10.571, 17.502], [8.183, 2.437, 17.504], [3.837, 4.065, 17.513], [8.174, 8.943, 17.512], [7.079, 2.439, 18.937], [2.742, 0.811, 18.941], [7.08, 5.69, 18.938], [2.74, 4.066, 18.943], [7.078, 8.944, 18.938], [2.744, 7.319, 18.937], [7.079, 12.2, 18.937], [2.744, 10.572, 18.936], [4.632, 5.689, 19.292], [0.292, 4.066, 19.293], [4.631, 8.943, 19.288], [0.297, 7.32, 19.291], [4.633, 12.198, 19.287], [0.298, 10.571, 19.302], [4.63, 2.441, 19.301], [0.297, 0.813, 19.292], [6.522, 4.064, 19.651], [2.186, 2.44, 19.655], [6.523, 7.314, 19.652], [2.186, 5.691, 19.655], [6.524, 10.57, 19.648], [2.189, 8.944, 19.649], [6.523, 0.815, 19.648], [2.188, 12.195, 19.652], [5.426, 4.067, 21.079], [1.083, 2.441, 21.065], [5.423, 7.317, 21.058], [1.084, 5.693, 21.064], [5.421, 10.571, 21.057], [1.095, 8.945, 21.076], [5.423, 0.815, 21.059], [1.095, 12.196, 21.077], [2.978, 7.32, 21.421], [7.312, 5.688, 21.425], [2.979, 10.571, 21.425], [7.322, 8.944, 21.412], [2.978, 0.813, 21.422], [7.322, 12.198, 21.412], [2.98, 4.067, 21.428], [7.311, 2.444, 21.425], [4.869, 5.685, 21.785], [0.523, 4.066, 21.782], [4.866, 8.942, 21.77], [0.535, 7.321, 21.783], [4.866, 12.198, 21.77], [0.546, 10.57, 21.794], [4.869, 2.447, 21.787], [0.534, 0.812, 21.784]]}, "structure_relaxed_in_r2scan": {"lattice_angstrom": [[8.672, 0.0, 0.0], [0.0, 13.008, 0.0], [1.296, 6.239, 38.61]], "species": ["B", "B", "B", "B", "B", "B", "B", "B", "Hf", "Hf", "Hf", "Hf", "Hf", "Hf", "Hf", "Hf", "B", "B", "B", "B", "B", "B", "B", "B", "B", "B", "B", "B", "B", "B", "B", "B", "Hf", "Hf", "Hf", "Hf", "Hf", "Hf", "Hf", "Hf", "B", "B", "B", "B", "B", "Ga", "Ga", "Ga", "Ga", "Ga", "Ga", "Sb", "Sb", "Sb", "Sb", "Sb", "Sb", "Ga", "Ga", "Ga", "Ga", "Ga", "Ga", "Sb", "Sb", "Sb", "Sb", "Sb", "Sb", "Ga", "Ga", "Ga", "Ga", "Ga", "Ga", "Sb", "Sb", "Sb", "Sb", "Sb", "Sb", "Ga", "Ga", "Ga", "Ga", "Ga", "Ga", "Sb", "Sb", "Sb", "Sb", "Sb", "Sb", "Ga", "Ga", "Ga", "Ga", "Ga", "Ga", "Sb", "Sb", "Sb", "Sb", "Sb", "Sb", "Ga", "Ga", "Ga", "Ga", "Ga", "Ga", "Sb", "Sb", "Sb", "Sb", "Sb", "Sb", "Ga", "Ga", "Ga", "Ga", "Ga", "Ga", "Sb", "Sb", "Sb", "Sb", "Sb", "Sb", "Ga", "Ga", "Ga", "Ga", "Ga", "Ga", "Sb", "Sb", "Sb", "Sb", "Sb", "Sb", "Ga", "Ga", "Ga", "Ga", "Ga", "Ga", "B", "B", "B", "B", "B", "B", "B", "B", "Hf", "Hf", "Hf", "Hf", "Hf", "Hf", "Hf", "Hf", "B", "B", "B", "B", "B", "B", "B", "B", "B", "B", "B", "B", "B", "B", "B", "B", "Hf", "Hf", "Hf", "Hf", "Hf", "Hf", "Hf", "Hf", "B", "B", "B", "B", "B", "B", "B", "B", "B", "B", "B", "B", "B", "B", "B", "B", "Hf", "Hf", "Hf", "Hf", "Hf", "Hf", "Hf", "Hf", "B", "B", "B", "B", "B", "B", "B", "B", "B", "B", "B", "B", "B", "B", "B", "B", "Hf", "Hf", "Hf", "Hf", "Hf", "Hf", "Hf", "Hf", "B", "B", "B", "B", "B", "B", "B", "B"], "cartesian_positions_angstrom": [[6.801, 4.334, -15.38], [6.798, 7.595, -15.372], [2.457, 9.208, -15.364], [2.457, 12.468, -15.365], [6.796, 1.072, -15.374], [2.466, 2.704, -15.34], [2.466, 5.962, -15.339], [6.79, 10.838, -15.326], [4.356, 4.333, -15.073], [8.671, 9.226, -15.056], [8.671, 12.45, -15.056], [4.343, 1.098, -15.038], [4.343, 7.569, -15.037], [0.013, 5.964, -14.978], [0.014, 2.704, -14.978], [4.33, 10.838, -14.97], [6.251, 2.709, -14.664], [6.251, 5.958, -14.663], [1.88, 7.578, -14.644], [1.88, 1.088, -14.646], [6.212, 9.218, -14.639], [6.213, 12.457, -14.639], [1.895, 4.333, -14.637], [1.901, 10.838, -14.616], [0.769, 4.333, -13.312], [5.119, 2.746, -13.285], [5.119, 5.921, -13.281], [5.085, 9.108, -13.242], [5.086, 12.568, -13.241], [0.757, 7.696, -13.238], [0.757, 0.972, -13.239], [0.781, 10.838, -13.114], [2.608, 9.148, -12.888], [2.608, 12.527, -12.89], [6.976, 7.658, -12.905], [6.975, 1.011, -12.904], [6.908, 4.334, -12.884], [2.724, 2.723, -12.811], [2.723, 5.943, -12.812], [7.062, 10.838, -12.76], [0.172, 9.237, -12.692], [4.497, 4.333, -12.71], [0.173, 12.44, -12.692], [4.506, 7.544, -12.658], [4.506, 1.123, -12.66], [4.521, 10.837, -12.008], [0.159, 5.969, -11.968], [0.158, 2.699, -11.968], [5.24, 2.253, -11.021], [5.248, 6.429, -11.013], [2.215, 10.84, -10.689], [2.058, 4.333, -10.225], [6.642, 12.749, -10.138], [6.638, 8.931, -10.136], [2.179, 8.366, -9.93], [2.183, 0.308, -9.933], [6.179, 4.338, -9.712], [4.415, 8.722, -8.53], [4.42, 12.959, -8.532], [8.67, 8.691, -8.447], [8.673, -0.016, -8.45], [-0.029, 4.336, -8.498], [3.962, 4.335, -8.261], [4.326, 2.098, -6.888], [4.326, 6.573, -6.888], [4.35, 10.841, -6.909], [-0.023, 2.168, -6.924], [-0.023, 6.505, -6.924], [0.014, 10.842, -6.889], [6.504, 10.84, -5.366], [6.504, 2.168, -5.366], [6.504, 6.504, -5.366], [2.168, 10.84, -5.366], [2.168, 2.168, -5.366], [2.168, 6.504, -5.366], [6.504, 13.008, -3.833], [6.504, 4.336, -3.833], [6.504, 8.672, -3.833], [2.168, 13.008, -3.833], [2.168, 4.336, -3.833], [2.168, 8.672, -3.833], [0.0, 8.672, -2.3], [0.0, 0.0, -2.3], [0.0, 4.336, -2.3], [4.336, 8.672, -2.3], [4.336, 0.0, -2.3], [4.336, 4.336, -2.3], [0.0, 10.84, -0.766], [0.0, 2.168, -0.766], [0.0, 6.504, -0.766], [4.336, 10.84, -0.766], [4.336, 2.168, -0.766], [4.336, 6.504, -0.766], [2.168, 6.504, 0.766], [2.168, 10.84, 0.766], [2.168, 2.168, 0.766], [6.504, 6.504, 0.766], [6.504, 10.84, 0.766], [6.504, 2.168, 0.766], [2.168, 8.672, 2.3], [2.168, 13.008, 2.3], [2.168, 4.336, 2.3], [6.504, 8.672, 2.3], [6.504, 13.008, 2.3], [6.504, 4.336, 2.3], [4.336, 4.336, 3.833], [4.336, 8.672, 3.833], [4.336, 0.0, 3.833], [0.0, 4.336, 3.833], [0.0, 8.672, 3.833], [0.0, 0.0, 3.833], [4.336, 6.504, 5.366], [4.336, 10.84, 5.366], [4.336, 2.168, 5.366], [0.0, 6.504, 5.366], [0.0, 10.84, 5.366], [0.0, 2.168, 5.366], [6.496, 2.136, 6.889], [6.5, 6.546, 6.882], [6.516, 10.811, 6.921], [2.18, 2.202, 6.921], [2.164, 6.467, 6.883], [2.16, 10.878, 6.889], [2.151, 8.666, 8.339], [6.489, 4.349, 8.337], [2.202, 0.024, 8.456], [6.54, 12.99, 8.456], [6.482, 8.654, 8.494], [2.15, 4.361, 8.494], [0.065, 8.633, 9.943], [4.406, 4.386, 9.946], [4.379, 12.86, 9.999], [0.044, 0.161, 9.999], [4.227, 8.644, 9.938], [8.566, 4.382, 9.932], [8.578, 10.897, 11.365], [4.247, 2.124, 11.366], [4.428, 6.558, 11.555], [0.096, 6.465, 11.552], [4.181, 10.709, 11.581], [8.523, 2.319, 11.571], [6.485, 10.095, 12.758], [2.152, 2.92, 12.759], [2.282, 5.487, 12.8], [6.62, 7.527, 12.797], [1.724, 10.621, 13.164], [6.072, 2.386, 13.161], [6.093, 4.02, 14.744], [1.755, 8.994, 14.744], [6.112, 0.842, 14.777], [1.774, 12.172, 14.778], [6.114, 10.572, 14.82], [1.776, 2.442, 14.821], [1.754, 5.719, 14.839], [6.092, 7.295, 14.839], [3.645, 7.316, 15.03], [7.982, 5.698, 15.033], [8.013, 2.438, 15.083], [3.677, 10.577, 15.081], [7.985, 12.192, 15.078], [3.648, 0.822, 15.075], [3.637, 4.066, 15.068], [7.973, 8.948, 15.063], [5.525, 12.217, 15.328], [1.19, 0.799, 15.332], [1.19, 7.348, 15.346], [5.522, 5.664, 15.34], [1.174, 4.077, 15.401], [5.509, 8.938, 15.398], [1.178, 10.577, 15.457], [5.509, 2.438, 15.451], [0.095, 0.806, 16.821], [4.428, 12.21, 16.82], [4.423, 5.684, 16.81], [0.089, 7.329, 16.81], [4.418, 8.939, 16.828], [0.082, 4.076, 16.829], [0.076, 10.574, 16.848], [4.411, 2.441, 16.848], [6.304, 4.062, 17.194], [1.969, 8.952, 17.194], [1.974, 12.199, 17.201], [6.31, 0.817, 17.196], [6.304, 10.574, 17.2], [1.966, 2.441, 17.201], [1.974, 5.7, 17.2], [6.31, 7.313, 17.199], [8.181, 5.696, 17.511], [3.847, 7.318, 17.514], [8.178, 12.201, 17.526], [3.843, 0.815, 17.528], [3.848, 10.575, 17.53], [8.184, 2.44, 17.53], [3.836, 4.069, 17.525], [8.172, 8.945, 17.522], [7.086, 2.444, 18.978], [2.752, 0.813, 18.978], [7.086, 5.693, 18.971], [2.752, 4.07, 18.979], [7.089, 8.942, 18.973], [2.752, 7.322, 18.971], [7.089, 12.204, 18.973], [2.752, 10.573, 18.98], [4.63, 5.69, 19.327], [0.295, 4.07, 19.32], [4.632, 8.945, 19.321], [0.298, 7.322, 19.325], [4.633, 12.201, 19.325], [0.3, 10.572, 19.338], [4.63, 2.446, 19.336], [0.298, 0.816, 19.329], [6.516, 4.068, 19.681], [2.186, 2.442, 19.686], [6.522, 7.319, 19.679], [2.184, 5.697, 19.683], [6.524, 10.573, 19.682], [2.182, 8.95, 19.681], [6.52, 0.818, 19.681], [2.182, 12.196, 19.684], [5.428, 4.07, 21.126], [1.082, 2.442, 21.107], [5.421, 7.319, 21.1], [1.082, 5.697, 21.106], [5.418, 10.573, 21.1], [1.097, 8.948, 21.123], [5.422, 0.817, 21.103], [1.095, 12.197, 21.123], [2.976, 7.321, 21.46], [7.305, 5.69, 21.463], [2.969, 10.572, 21.469], [7.312, 8.945, 21.445], [2.976, 0.817, 21.462], [7.312, 12.201, 21.446], [2.977, 4.07, 21.462], [7.305, 2.448, 21.464], [4.858, 5.692, 21.82], [0.505, 4.069, 21.803], [4.848, 8.944, 21.802], [0.521, 7.322, 21.814], [4.847, 12.201, 21.804], [0.533, 10.572, 21.83], [4.859, 2.446, 21.822], [0.52, 0.816, 21.816]]}}], "notes_on_the_results": {"notes": ["the search could add or remove atoms at the chemical potentials given, as if from a reservoir, and the interface energy includes what that gained; had the two crystals been their only source, with pure elements left over, the same cells would give 3.03 J/m², or less if those elements reacted in turn", "the calculated gap is 0.2 to 0.4 eV narrower than the measured one"]}, "run_times": ["structure search with the learned potential PET-MAD, 6 runs (114 to 267 atoms): 680 to 1,150 s each on 16 vCPUs (AMD EPYC).", "r²SCAN relaxation in our DFT code, 2 runs (243 to 267 atoms): 369 to 383 s each on 60 vCPUs (Intel Xeon).", "r²SCAN single point in our DFT code (267 atoms): 989 s on 60 vCPUs (AMD EPYC).", "r²SCAN single point in our DFT code (243 atoms): 362 s on 60 vCPUs (AMD EPYC)."]}